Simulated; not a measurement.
{"formula": "TmNi2B2C", "space_group": "I4/mmm", "property": "sound speeds, the Debye temperature, and rough estimates of the thermal conductivity", "method": {"name": "Christoffel's equation for sound, starting from the crystal as relaxed in MS2", "program": "VASP 6.6.1", "run_in": "MS2", "by_quantity": ["Debye temperature, longitudinal speed of sound, transverse speed of sound: MS2, from the elastic constants"], "in_general": "The elastic constants, from strained cells in the ground state's own method, give the speeds and the Debye temperature. Cahill's model gives the conductivity of a glass, and Slack's formula a rough one for the crystal, with no scattering calculated and the anharmonicity guessed from Poisson's ratio. In our test on 51 measured crystals, with r²SCAN's elastic constants, Slack's was typically off by a factor of 2.6, either way. The ground state's own program gives the stresses. Our own scripts fit the elastic constants to them, and apply the published formulas.", "caveats": ["Our PAW files hold the 4f electrons of Tm in the core, as those of a trivalent ion, so its 4f moments and levels are left out unless a method treats that shell by name."]}, "structure": {"cell": {"a": 3.449, "c": 10.497}, "sites": [["Tm", "2a", 0, 0, 0], ["Ni", "4d", 0, 0.5, 0.25], ["B", "4e", 0, 0, 0.3597], ["C", "2b", 0, 0, 0.5]], "relaxed_in": "MS2", "starting_structure": "a calculated one from the Materials Project"}, "values": {"longitudinal_sound_speed_of_a_polycrystal_in_km/s": 6.1, "shear_sound_speed_of_a_polycrystal_in_km/s": 3.17, "Debye_mean_of_the_sound_speeds_in_km/s": 3.49, "highest_sound_speed_in_any_direction_in_km/s": 6.84, "lowest_sound_speed_in_any_direction_in_km/s": 2.69, "acoustic_impedance_of_a_polycrystal_in_MRayl": 51.9, "Debye_temperature_from_the_elastic_constants_in_K": 477, "least_lattice_thermal_conductivity_at_300_K_by_Cahill's_model_in_W/(m_K)": 1.21, "lattice_thermal_conductivity_at_300_K_by_Slack's_formula_in_W/(m_K)": null}, "notes_on_the_results": {"notes": ["Sound, from the elastic constants by VASP's MS2: in a polycrystal 6.10 km/s lengthwise and 3.17 in shear, from a bulk modulus of 203 GPa, a shear modulus of 85.3 GPa and a density of 8.51 g/cm³. Its acoustic impedance is 51.9 MRayl.", "The three waves' speeds in km/s are 5.96, 4.30 and 2.76 along a; 6.32, 2.76 and 2.76 along c. Over all directions they range from 2.69 to 6.84.", "Debye temperature: 477 K, from a mean speed of 3.49 km/s, which is over the single crystal's directions and weights the slowest waves most.", "Cahill's model gives 1.21 W/(m K) at 300 K for the conductivity that its lattice would have as a glass, which is roughly the least that it could have.", "In MS2 it is a metal, whose electrons carry and scatter heat, so Slack's estimate is left out."]}, "run_times": {"this_calculation": ["The learned potential PET-OMat, finite-difference Hessian to precondition DFT's relaxation, 4 runs (6 atoms): 10 to 11 s each on 4 vCPUs (AMD EPYC), summing to 43 s.", "VASP, MS2 relaxation in a fixed cell for the elastic constants, 4 runs (6 atoms, 20×20×20 k-mesh): from 24 min (4 steps) to 2.7 h (9 steps) on 32 vCPUs (AMD EPYC), summing to 5.2 h.", "Together these used 165 vCPU-hours."]}}